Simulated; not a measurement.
{"formula": "La2Ni2I", "space_group": "P-6m2", "property": "relaxed structure and formation energy", "method": {"name": "r²SCAN+rVV10", "program": "dft", "known_error": "On compounds with a large volume per atom in our tests, it missed measured formation enthalpies by 0.06 eV per atom and volumes by 1.7% on average. Its competing phases and elements may have used one too. Put on one zero, their energies agreed within 0.13 meV per atom in nine of ten, but about one magnetic run in fifty ended in another state."}, "notes": ["A learned potential took the relaxation's first steps, and DFT finished it. No distortion of lower symmetry was looked for, except any that an order of spins or orbitals brings, so the crystal may be unstable against one.", "The values with spin–orbit coupling rest on a further run, with no atom moved. All the others leave it out.", "The hull is built from a list of measured and predicted phases of these elements, in the same method. Most of those were relaxed by a learned potential and then loosely by DFT, which in a few left the potential's cell as it was.", "In our tests the cohesive energies of 22 transition metals missed by 0.4 eV per atom on average, and a compound carries its elements' errors in proportion.", "The states at the Fermi level are averaged over about 0.1 eV.", "A label such as Ni1 counts that element's sites, in the structure's order."], "values": {"formation_energy_eV_per_atom": -0.768, "energy_above_hull_meV_per_atom": 0, "cohesive_energy_eV_per_atom": 4.71, "band_gap_eV": 0.0, "states_at_fermi_level_per_eV_per_atom": 0.87, "unenhanced_sommerfeld_coefficient_mJ_per_K2_per_mol_of_atoms": 2.05, "density_g_per_cm3": 6.77, "volume_Å3_per_atom": 25.61, "magnetic_order": "none", "formation_energy_with_spin_orbit_eV_per_atom": -0.765, "band_gap_with_spin_orbit_eV": 0.0, "states_at_fermi_level_with_spin_orbit_per_eV_per_atom": 0.87, "dimensions_of_bonding": 3, "is_polar": false, "nearest_neighbours_Å": {"Ni–Ni": 2.37, "La–Ni": 3.0, "La–I": 3.49}, "neighbours": {"La": "6 Ni at 3.00 Å, 3 I at 3.49 Å and 1 La at 3.68 Å", "Ni1": "3 Ni at 2.37 Å and 6 La at 3.00 Å", "Ni2": "3 Ni at 2.37 Å and 6 La at 3.00 Å", "I": "6 La at 3.49 Å [distorted ILa₆ trigonal prism]"}, "lowest_mixture_of_other_formulas": [{"formula": "La7Ni16", "space_group": "I-42m", "share_of_atoms": 0.406, "formation_energy_eV_per_atom": -0.277, "structure_is_from": "the Materials Project"}, {"formula": "La2NiI", "space_group": "R-3m", "share_of_atoms": 0.306, "formation_energy_eV_per_atom": -0.808, "structure_is_from": "Alexandria"}, {"formula": "La3NiI3", "space_group": "I4_122", "share_of_atoms": 0.288, "formation_energy_eV_per_atom": -1.206, "structure_is_by_analogy": true}], "energy_above_that_mixture_meV_per_atom": -61}, "structure": {"cell": {"a": 4.097, "c": 8.808}, "sites": [["La", "2g", 0, 0, 0.209], ["Ni", "1c", "1/3", "2/3", 0], ["Ni", "1e", "2/3", "1/3", 0], ["I", "1d", "1/3", "2/3", 0.5]], "relaxed_in": "r²SCAN+rVV10", "before_relaxation": {"source": "a calculated one from the Materials Project", "space_group": "P-6m2", "cell": {"a": 4.122, "c": 8.859}, "sites": [["La", "2g", 0, 0, 0.2077], ["Ni", "1c", "1/3", "2/3", 0], ["Ni", "1e", "2/3", "1/3", 0], ["I", "1d", "1/3", "2/3", 0.5]]}}, "notes_on_the_results": {"notes": ["The formation energy is relative to double hcp La, ferromagnetic fcc Ni and solid I₂.", "Another structure of this formula, one from the Materials Project in space group P6_3/mmc, is level with the crystal, and has nearly the same volume.", "The relaxed crystal is itself among the listed phases, one from the Materials Project, and the Materials Project or the COD lists a sample in its space group.", "No lower state came from starting with parallel or opposed spins. The first, coarse run had moments, which died in the relaxation."]}, "run_times": {"relaxation_and_ground_state": ["r²SCAN+rVV10 single point, 9 runs: from 14 s (5 atoms, 108 k-points, spin-polarised) to 49 s (10 atoms, 162 k-points, spin-polarised, light settings) on 4 vCPUs, summing to 3.2 min.", "r²SCAN+rVV10 single point, 2 runs (10 atoms, 200 k-points, spin-polarised, light settings): 17 to 18 s each on 16 vCPUs (AMD EPYC).", "r²SCAN+rVV10 relaxation, 2 runs (5 atoms, 405 k-points, spin-polarised, 5 steps): 15 s each on 16 vCPUs (AMD EPYC).", "r²SCAN+rVV10 single point with band energies (5 atoms, 500 k-points, bands at 158 k-points): 46 s on 4 vCPUs (Intel Xeon).", "r²SCAN+rVV10 single point with density of states (5 atoms, 196 k-points, 1,568-point k-mesh for the density of states): 18 s on 4 vCPUs (AMD EPYC).", "r²SCAN+rVV10+SOC single point with density of states (5 atoms, 196 k-points, 1,568-point k-mesh for the density of states): 21 s on 16 vCPUs (AMD EPYC).", "Together these used 40 vCPU-minutes."]}}